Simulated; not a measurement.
{"subject": "Diffusion of one Sn adatom at a B step (with a triangular microfacet) of fcc Co(111)", "series": ["Adatoms at a B step (with a triangular microfacet) of fcc Co(111), in which the adatom changes", "Sn adatoms at a B step (with a triangular microfacet) of metals' close-packed faces, in which the substrate's metal changes"], "substrate": "The cell has Co₉₆ and one adatom, in 10.06 × 11.80 Å at 90°, and is 24.5 Å high. It was cut from the fcc crystal (a = 3.557 Å in RPBE), with close-packed rows along x, and its lowest 48 atoms are held. The slab is the vicinal (3 3 2) face, whose straight steps have no kinks and lie only five or six rows apart. In RPBE the slab's moments of over 0.3 μB are all parallel. The clean slab was relaxed in each semilocal method, also from one random shake, which found nothing lower by over 0.02 eV. No other reconstruction was tried, whatever the real face does.", "method": {"RPBE": "Plane-wave PAW in the DFT code, with a cutoff of 420 eV (the middle of a smooth one), 3 × 3 k-points centred on Γ, Gaussian smearing of 0.15 eV extrapolated to zero, and a dipole correction. Spin is collinear, with a free moment. Each site and saddle is converged to 0.03 eV/Å on DFT's own forces, and each saddle's DFT curvature along its path is negative or nearly zero, unless a doubt says otherwise. Forces had an SCF tolerance of 1e-6 eV an atom, which is looser than the default. Each energy had the default, and the program's search for lower electronic states. In a magnetic slab that search keeps the order of the slab's moments.", "r²SCAN+rVV10": "Converged in the same way at its own lattice constant (-1.5%), with a cutoff of 510 eV. Its points began at RPBE's, and it had no search of its own for other sites or paths.", "search": "The learned potential PET-OMat-S v1.0.0, corrected to this case's 42 RPBE points, proposed the structures. From 17 unlike places it found 4 sites and traced 4 paths between sites, and 1 exchange with one surface atom, of which DFT followed the lowest if it came within about 0.6 eV of the hops. Every energy here is DFT's, but which sites a saddle joins, and the stability of each point in other directions, rest on that corrected potential.", "left_out": "The energies have no zero-point or thermal part, and no spin–orbit coupling. The cell is neutral, and the surface has no defects but those named."}, "known_errors": ["Against 5 measured barriers along steps, r²SCAN+rVV10's median error is 35% (0.27 eV), and against 10 measured Ehrlich–Schwoebel barriers it is 0.15 eV (120% of their mean size), with 0.68 eV the worst. PBEsol's are 39% and 136%, and RPBE's 30% and 98%. Always guessing the median measured value would err by 18% and 0.05 eV (44%), so both miss our marks. It was noticed afterwards that one measured descent probably counts from a trap at the step's brink. Counted so, r²SCAN+rVV10's median error falls to 0.10 eV (85%), which still misses. Real steps have kinks, at which descent can be easier. On flat faces, mostly of metals, r²SCAN+rVV10's barriers have a median error of 26% against 87 measurements, which misses our mark of 20%.", "Against 26 measured adsorption energies of metal atoms, nearly all on metals, r²SCAN+rVV10's median error is 26% (0.53 eV; always guessing the measured median gives 15%), and it binds too strongly in 21. That misses our mark of 10%.", "A harder search from other starts, begun on another potential, was made for 7 random cases of this sort (1 slower one had not ended, and may do worse). It changed none of 27 barriers by over 0.03 eV, and 1 more had a value in only one of the searches. Rearranged structures are only met by chance, and it met one over 0.1 eV below the usual search's lowest in none of those cases.", "In 4 random cases at steps, one more layer with a finer k-mesh and more vacuum changed barriers by a mean of 0.02 eV (4% of their mean size) and at most 0.05 eV, and adsorption energies by a mean of 0.01 eV (1% or less of their mean size) and at most 0.01 eV. It changed one case's Ehrlich–Schwoebel barriers by more, from +0.09 to -0.06 eV by a hop, and from -0.07 to -0.16 by exchange. Wider terraces weren't tried. "], "meanings": "An adsorption energy is from the clean slab and the free atom, and is negative where the atom binds. The terrace's hop runs along the step, between the first and second rows behind the edge's own. A barrier for descending counts from the lowest site at the brink, or from the terrace's if the brink has none. An Ehrlich–Schwoebel barrier is the descent's saddle less that of the terrace's hop. In an exchange the adatom takes the place of an atom of the edge, and pushes it out to the step's foot. Exchange on the terrace and along the foot isn't covered, though on some (100) faces it is the terrace's easier move.", "energies_eV": {"barrier for hopping on the terrace": {"RPBE": 0.041, "r²SCAN+rVV10": 0.063}, "barrier for hopping along the step's foot": {"RPBE": 0.204, "r²SCAN+rVV10": 0.295}, "barrier for descending by a hop": {"RPBE": 0.531, "r²SCAN+rVV10": 0.76}, "Ehrlich–Schwoebel barrier, by a hop": {"RPBE": 0.49, "r²SCAN+rVV10": 0.697}, "barrier for descending by exchange": {"RPBE": 0.388, "r²SCAN+rVV10": 0.426}, "Ehrlich–Schwoebel barrier, by exchange": {"RPBE": 0.347, "r²SCAN+rVV10": 0.363}, "energy at the step's foot, from the terrace": {"RPBE": -0.445, "r²SCAN+rVV10": -0.511}, "adsorption energy at the step's foot": {"RPBE": -3.9, "r²SCAN+rVV10": -4.811}}, "rates_per_second": {"about": "At 25, 100, 250 and 400 °C, for crossing one copy of that saddle from the site that its barrier counts from, by transition-state theory with no tunnelling or recrossing. Every method takes RPBE's prefactors, which treat the adatom alone, on a held slab, as a quantum harmonic oscillator. The prefactors haven't been checked against measurements, and an error of 0.1 eV in a barrier changes a rate 49-fold at 25 °C and 5.6-fold at 400 °C.", "hopping on the terrace": {"prefactor": "9.1e11, 9.1e11, 9.1e11, 9.1e11 (from vibrations of 1.2, 1.3 and 4.1 THz at the site, and 1.7 and 4.1 THz across the saddle)", "RPBE": "1.8e11, 2.5e11, 3.7e11, 4.5e11", "r²SCAN+rVV10": "7.9e10, 1.3e11, 2.3e11, 3.1e11"}, "hopping along the step's foot": {"prefactor": "1.5e12, 1.5e12, 1.5e12, 1.5e12 (from vibrations of 1.8, 2.7 and 3.4 THz at the site, and 3.3 and 3.5 THz across the saddle)", "RPBE": "5.2e8, 2.6e9, 1.6e10, 4.4e10", "r²SCAN+rVV10": "1.5e7, 1.5e8, 2.1e9, 9.1e9"}, "descending by a hop": {"prefactor": "7.5e11, 7.5e11, 7.5e11, 7.5e11 (from vibrations of 1.2, 1.3 and 4.1 THz at the site, and 2.1 and 4.1 THz across the saddle)", "RPBE": "8.0e2, 5.1e4, 5.8e6, 8.0e7", "r²SCAN+rVV10": "1.1e-1, 4.1e1, 3.6e4, 1.5e6"}, "descending by exchange": {"prefactor": "9.1e11, 9.1e11, 9.1e11, 9.1e11 (assumed to be that for hopping on the terrace, so these rates may be tenfold off or more)", "RPBE": "2.5e5, 5.2e6, 1.7e8, 1.1e9", "r²SCAN+rVV10": "5.7e4, 1.6e6, 7.2e7, 5.9e8"}}, "sites_and_saddles_in_RPBE": {"terrace site": {"nearest_neighbours_A": "1 Co at 2.63, 2 Co at 2.64", "distance_beyond_the_edge's_row_A": -2.85, "height_over_the_edge's_row_A": 2.25, "most_displaced_atom_of_the_slab": "Co, by 0.02 Å", "adatom's_Bader_charge_e": 0.34, "adatom's_Hirshfeld_moment_muB_along_the_top_layer's": -0.29, "change_in_the_work_function_eV": -0.19, "atoms_around_the_adatom_A": "Sn 0.00 0.00 0.00; Co -0.01 -1.05 -2.41; Co 1.27 1.11 -2.03; Co -1.28 1.11 -2.03; Co 2.50 -1.03 -2.39; Co -0.01 3.18 -1.72; Co -2.52 -1.03 -2.40"}, "saddle on the terrace": {"energy_over_the_terrace_site_eV": 0.041, "nearest_neighbours_A": "2 Co at 2.57, 1 Co at 2.90", "distance_beyond_the_edge's_row_A": -3.3, "height_over_the_edge's_row_A": 2.24, "most_displaced_atom_of_the_slab": "Co, by 0.07 Å", "adatom's_Bader_charge_e": 0.34, "adatom's_Hirshfeld_moment_muB_along_the_top_layer's": -0.3, "change_in_the_work_function_eV": -0.2, "adatom's_rough_share_of_the_motion_along_the_path": 0.98, "atoms_around_the_adatom_A": "Sn 0.00 0.00 0.00; Co -0.46 1.60 -1.96; Co 0.85 -0.61 -2.35; Co -1.68 -0.58 -2.28; Co 2.05 1.53 -1.90; Co -0.43 -2.71 -2.69; Co -2.95 1.55 -1.93; Co 0.82 3.65 -1.63; Co 3.34 -0.58 -2.32"}, "saddle of the descent by a hop": {"energy_over_the_terrace_site_eV": 0.531, "nearest_neighbours_A": "2 Co at 2.52", "distance_beyond_the_edge's_row_A": 1.12, "height_over_the_edge's_row_A": 1.81, "most_displaced_atom_of_the_slab": "Co, by 0.09 Å", "adatom's_Bader_charge_e": 0.29, "adatom's_Hirshfeld_moment_muB_along_the_top_layer's": -0.36, "change_in_the_work_function_eV": -0.16, "adatom's_rough_share_of_the_motion_along_the_path": 0.98, "atoms_around_the_adatom_A": "Sn 0.00 0.00 0.00; Co 1.35 -0.78 -1.98; Co -1.35 -0.78 -1.98; Co 0.00 -2.84 -2.27; Co 0.00 0.37 -3.69; Co 3.77 -0.78 -1.96; Co -3.78 -0.78 -1.96"}, "saddle of the descent by exchange": {"energy_over_the_terrace_site_eV": 0.388, "nearest_neighbours_A": "1 Co at 2.58, 2 Co at 2.65", "distance_beyond_the_edge's_row_A": -0.73, "height_over_the_edge's_row_A": 1.93, "most_displaced_atom_of_the_slab": "Co, by 0.81 Å", "adatom's_Bader_charge_e": 0.19, "adatom's_Hirshfeld_moment_muB_along_the_top_layer's": -0.26, "change_in_the_work_function_eV": -0.07, "adatom's_rough_share_of_the_motion_along_the_path": 0.22, "atoms_around_the_adatom_A": "Sn 0.00 0.00 0.00; Co 0.00 1.87 -1.77; Co -1.27 -1.05 -2.07; Co 1.27 -1.05 -2.07; Co -2.44 1.05 -1.75; Co 2.44 1.05 -1.75; Co 0.00 0.10 -3.86; Co 0.00 -3.17 -2.48"}, "site at the step's foot": {"energy_over_the_terrace_site_eV": -0.445, "nearest_neighbours_A": "1 Co at 2.68, 1 Co at 2.69, 1 Co at 2.72, 1 Co at 2.73, 1 Co at 2.77", "distance_beyond_the_edge's_row_A": 2.4, "height_over_the_edge's_row_A": 0.31, "most_displaced_atom_of_the_slab": "Co, by 0.06 Å", "adatom's_Bader_charge_e": 0.23, "adatom's_Hirshfeld_moment_muB_along_the_top_layer's": -0.15, "change_in_the_work_function_eV": -0.01, "atoms_around_the_adatom_A": "Sn 0.00 0.00 0.00; Co 1.27 1.01 -2.14; Co -1.29 1.01 -2.14; Co 1.27 -2.31 -0.69; Co -1.28 -2.31 -0.69; Co -0.01 -1.17 -2.51; Co -0.01 3.12 -1.77; Co 2.51 -1.15 -2.47; Co -2.53 -1.15 -2.47"}, "saddle along the step's foot": {"energy_over_the_terrace_site_eV": -0.242, "nearest_neighbours_A": "1 Co at 2.52, 1 Co at 2.55, 2 Co at 2.97", "distance_beyond_the_edge's_row_A": 2.39, "height_over_the_edge's_row_A": 0.34, "most_displaced_atom_of_the_slab": "Co, by 0.18 Å", "adatom's_Bader_charge_e": 0.32, "adatom's_Hirshfeld_moment_muB_along_the_top_layer's": -0.15, "change_in_the_work_function_eV": -0.04, "adatom's_rough_share_of_the_motion_along_the_path": 0.96, "atoms_around_the_adatom_A": "Sn 0.00 0.00 0.00; Co 0.00 1.11 -2.26; Co 0.00 -2.45 -0.69; Co -1.24 -1.12 -2.45; Co 1.24 -1.12 -2.45; Co -2.49 -2.30 -0.72; Co 2.49 -2.30 -0.72; Co -2.50 1.01 -2.17; Co 2.51 1.02 -2.17; Co -1.27 3.16 -1.82; Co 1.27 3.16 -1.82"}}, "clean_surface": {"work_function_eV": {"RPBE": 4.58, "r²SCAN+rVV10": 4.95}, "largest_Hirshfeld_moment_of_an_atom_muB": {"RPBE": 1.91, "r²SCAN+rVV10": 1.96}}, "free_atom": {"moment_muB": {"RPBE": 2.0, "r²SCAN+rVV10": 2.0}}, "run_times": ["r²SCAN+rVV10 relaxation of a bulk metal in the DFT code (1 atoms): 13 s on 8 vCPUs (AMD EPYC).", "r²SCAN+rVV10 relaxation of a clean slab (96 atoms): 3,658 s on 16 vCPUs (Intel Xeon).", "RPBE relaxation of a bulk metal in the DFT code (1 atoms): 6 s on 8 vCPUs (AMD EPYC).", "RPBE relaxation of a clean slab, 2 runs (96 atoms): 119 to 541 s each on 16 vCPUs (Intel Xeon).", "search for sites and paths on the learned potential PET-OMat-S v1.0.0 (97 atoms): 93 s on 8 vCPUs (Intel Xeon).", "RPBE single points that steer the search in the DFT code, 9 runs (97 atoms): 15 to 18 s each on one H100.", "search for sites and paths on the learned potential PET-OMat-S v1.0.0, corrected to the DFT points so far, 4 runs (97 atoms): 172 to 431 s each on 8 vCPUs (Intel Xeon).", "RPBE points that settle a minimum, and its search for lower states, in the DFT code, 4 runs (97 atoms): 33 to 84 s each on one H100.", "RPBE points that settle a saddle, and its search for lower states, in the DFT code, 4 runs (97 atoms): 34 to 56 s each on one H100.", "RPBE single point of a clean slab, with the search for lower states, in the DFT code (96 atoms): 394 s on 16 vCPUs (AMD EPYC).", "RPBE states of a free atom in the DFT code (1 atoms): 39 s on 8 vCPUs (AMD EPYC).", "RPBE single points for the adatom's vibrations in the DFT code, 5 runs (97 atoms): 31 to 47 s each on one H100.", "r²SCAN+rVV10 single point of a clean slab, with the search for lower states, in the DFT code (96 atoms): 2,078 s on 16 vCPUs (Intel Xeon).", "r²SCAN+rVV10 states of a free atom in the DFT code (1 atoms): 259 s on 8 vCPUs (AMD EPYC).", "r²SCAN+rVV10 points that settle a saddle, and its search for lower states, in the DFT code, 4 runs (97 atoms): 142 to 172 s each on one H100.", "r²SCAN+rVV10 points that settle a minimum, and its search for lower states, in the DFT code, 2 runs (97 atoms): 110 to 130 s each on one H100."]}